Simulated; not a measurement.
{"formula": "Sc8PtAu2", "space_group": "C2/m", "property": "electric field gradients and quadrupole couplings", "method": {"name": "r²SCAN", "program": "dft", "known_error": "These runs use the DFT code's usual PAW data, as the ground state did."}, "notes": ["The gradients are for atoms at rest. Vzz is the tensor's principal value of largest size. A coupling is the size of eQVzz/h, for the isotope's tabulated quadrupole moment Q (Stone, IAEA, INDC(NDS)-0833, 2021). A site's number counts its element's sites in the structure's order.", "Spin–orbit coupling is left out, which can move the gradients at and beside Pt and Au. In our tests it moved some heavy elements' by next to nothing, and Bi's in Bi₂Se₃ by over half.", "We haven't compared a gradient at Pt with measurement, so the known error doesn't cover it.", "The gradients are those of the magnetic state, whose order, uneven filling of the orbitals or slight distortion can give a site a gradient or an asymmetry that the structure's symmetry forbids. Where it makes a site's atoms differ, the largest is given. An NQR line leaves out the hyperfine field of that order, which would split it.", "The remaining notes are on the crystal's structure and ground state.", "r²SCAN can give a metal moments that are too large, or that the real one lacks, and can choose the wrong order."], "caution": "Some of these results are doubtful; see the notes after them.", "structure": {"cell": {"a": 16.156, "b": 4.784, "c": 6.425, "beta": 108.48}, "sites": [["Sc", "4i", 0.0924, 0, 0.4452], ["Sc", "4i", 0.1639, 0, 0.962], ["Sc", "4i", 0.302, 0, 0.6991], ["Sc", "4i", 0.4746, 0, 0.2211], ["Pt", "2a", 0, 0, 0], ["Au", "4i", 0.3172, 0, 0.2932]], "relaxed_in": "r²SCAN", "starting_structure": "a guess, made by putting other elements into a known structure and scaling its cell"}, "values": {"sites": {"Sc1": {"Vzz_1e21_V_per_m2": 2.62, "asymmetry": 0.99, "isotope": "45Sc", "quadrupole_coupling_size_MHz": 13.9, "highest_NQR_line_MHz": 2.67}, "Sc2": {"Vzz_1e21_V_per_m2": -2.36, "asymmetry": 0.12, "isotope": "45Sc", "quadrupole_coupling_size_MHz": 12.6, "highest_NQR_line_MHz": 2.69}, "Sc3": {"Vzz_1e21_V_per_m2": -2.37, "asymmetry": 0.28, "isotope": "45Sc", "quadrupole_coupling_size_MHz": 12.6, "highest_NQR_line_MHz": 2.68}, "Sc4": {"Vzz_1e21_V_per_m2": 2.9, "asymmetry": 0.12, "isotope": "45Sc", "quadrupole_coupling_size_MHz": 15.4, "highest_NQR_line_MHz": 3.3}, "Pt": {"Vzz_1e21_V_per_m2": -8.26, "asymmetry": 0.97}, "Au": {"Vzz_1e21_V_per_m2": -18.7, "asymmetry": 0.36, "Vzz_axis": "along b", "isotope": "197Au", "quadrupole_coupling_size_MHz": 247, "highest_NQR_line_MHz": 126}}}, "ground_state": {"method": "r²SCAN", "program": "dft", "energy_above_hull_meV_per_atom": 26, "magnetic_order": "antiferromagnetic", "kind_of_order_is_decided_in_this_method": false}, "notes_on_the_results": {"notes": ["By Löwdin's projections in the DFT code, Au's d orbitals hold 9.48 electrons, and dxy + dx²−y² − (dxz + dyz)/2 − dz² is 0.00, with z along the axis of Vzz. These counts move charge from anions to cations, so they compare only between sites with like neighbours, and to about 0.03 electron. A positive imbalance makes Vzz more positive, but uneven p orbitals, which aren't counted, often outweigh it.", "The gradient at Pt is what is left of large parts that cancel.", "The gradient at Au is less sure than the known error says. Those of linear gold(I) were 11 to 38% too small, and those of square-planar gold(III) up to 1.9 mm/s off, most of all where the measured one is near zero.", "At Sc1, Sc2, Sc3, Sc4 and Pt, a coarser mesh of k-points may change the gradient by up to a quarter, or by 0.04 × 10²¹ V/m² where it is small.", "Where the asymmetry is near 1, Vzz's sign and axis say little.", "The remaining notes are on the crystal's structure and ground state.", "The magnetic order is undecided, since the lowest states are too close to rank with confidence."]}, "run_times": {"this_property": ["r²SCAN single point with electric field gradients (22 atoms, 432 k-points, spin-polarised): 6.9 min on 16 vCPUs (Intel Xeon).", "r²SCAN single point with electric field gradients on a coarser k-mesh as a check (22 atoms, 192 k-points, spin-polarised): 93 s on 16 vCPUs (Intel Xeon).", "r²SCAN single point (22 atoms, 216 k-points, spin-polarised): 2.4 min on 16 vCPUs (AMD EPYC).", "Together these used 2.9 vCPU-hours."]}}